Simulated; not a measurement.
{"formula": "KAgO", "space_group": "I4/mmm", "property": "point defect", "of": {"defect": "interstitial O"}, "method": {"name": "HSE06 supercell at one k-point, with the atoms held where r²SCAN left them after a search in PBEsol, and corrected for its size", "program": "VASP 6.6.1, with our DFT code for the band gap and the permittivities, and pydefect 0.10.1 for the correction"}, "notes": ["Charges from +2 to −2 were calculated, in a supercell of 48 atoms whose images lie 10.9 Å apart. There, at one mean-value k-point, away from Γ, VASP relaxed 15 defect structures with PBEsol, and then, with r²SCAN, the best at each charge that the defect held. A relaxation stops, often at its first step in the second functional, once it is predicted to gain under 4 meV more in the first or 8 meV in the second, and that gain is counted. One that runs out of steps may have up to 50 meV left. The size correction (after Kumagai and Oba) uses a static permittivity of 5.0 to 6.3 by axis.", "Each charge's spin was chosen at a k-point that splits degenerate levels, and in PBEsol unless another came close there, so a higher one may be the true one. Only its likeliest places were calculated, so a lower one may have been missed. Only the nearest neighbours are listed, so longer bonds may be left out.", "The remaining notes are on the crystal's structure and ground state.", "r²SCAN puts Cu's and Ag's filled d levels too high, so such a compound's gap is typically 0.8 to 1.5 eV too narrow, and can close."], "caution": "Some of these results are doubtful; see the notes after them.", "structure": {"cell": {"a": 9.837, "c": 5.447}, "sites": [["K", "8i", 0.3213, 0, 0], ["Ag", "8h", 0.3513, 0.3513, 0], ["O", "8j", 0.2049, 0.5, 0]], "relaxed_in": "r²SCAN", "starting_structure": "a measured one from the Crystallography Open Database"}, "values": {"host_band_gap_eV": 2.94, "stable_charges": [0, -1], "transition_levels": [{"charges": "0/-1", "above_valence_band_eV": 1.36, "below_conduction_band_eV": 1.58}]}, "ground_state": {"method": "r²SCAN", "program": "our DFT code", "energy_above_hull_meV_per_atom": 0, "magnetic_order": "none"}, "notes_on_the_results": {"notes": ["VASP then ran HSE06 on five of the defect's structures and on the perfect cell, with the atoms held. Those are the states that were stable in r²SCAN or might become so, and the hybrid hasn't tested any other charge. The valence-band top is the perfect cell's highest level, moved by r²SCAN's step from its k-point to the true top, and the gap of 2.9 eV is HSE06's by our DFT code.", "As the Fermi level rises through the gap, the defect's charge goes from 0 to −1. (0/−1) lies 1.36 eV above the valence-band top and 1.58 eV below the conduction-band bottom. No positive state was found to be stable in the gap.", "Counting from the valence-band top, the study from r²SCAN's energies, in the same gap, has (+1/0) at 0.40 eV; (0/−1) at 1.17 eV.", "At a charge of −1, with one unpaired electron and 90% of the atoms' spin on one O, it has 4 K at 2.92 to 2.96 Å and 4 Ag at 3.11 to 3.17 Å. At a charge of 0, it has 1 O at 1.50 Å, and one O atom has moved 0.8 Å away from it.", "At a charge of 0, HSE06 leaves a force of 1.1 eV/Å, net of any in the perfect cell, on an atom, so that state might gain up to some tenths of an eV by relaxing.", "In r²SCAN another spin lay about as low at a charge of 0. The hybrid wasn't run with that spin, so such a charge may be more stable than it seems here.", "HSE06 often makes so wide a gap too narrow, by a few tenths of an eV or, in the widest, by over 2 eV, so levels may lie further from one edge or both than is given, and one just inside the true gap may be missed."], "on_the_method": {"known_error": "This sort of defect wasn't checked systematically, but donors' levels deeper than 0.1 eV were 0.3 eV from measured ones on average, and anion vacancies' 0.5 eV."}}, "run_times": {"this_property": ["Our DFT code, r²SCAN single point (12 atoms, 45 k-points): 5 s on 4 vCPUs (Intel Xeon).", "Our DFT code, HSE06 single point with band energies (12 atoms, 45 k-points, bands at 2 k-points): 47 s on 16 vCPUs (Intel Xeon).", "Our DFT code, r²SCAN single point with band energies (12 atoms, 81 k-points, bands at 4 k-points): 7 s on 4 vCPUs (Intel Xeon).", "Our DFT code, r²SCAN DFPT Γ-point phonons, permittivity and Born charges with their ground state (12 atoms, 81 k-points, further k-points of its own for the field's response): 36 s on 16 vCPUs (AMD EPYC).", "pydefect, finite-size charge corrections, 17 runs: 1 to 3 s each on 4 vCPUs, summing to 33 s.", "Its runs, timed or not, include those on the perfect crystal, and the semilocal search for the defect's structures."]}}